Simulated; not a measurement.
{"material": "amorphous SiO₂/largely crystalline HfO₂ with an oxide layer of 50% Ac and 50% Ce, at 3.6×10¹⁴ cations/cm²", "family": "thinner and thicker dipole layers between amorphous silica and largely crystalline hafnia", "design": {"dopant": "Ce", "codopant": "Ac", "share": 50, "cations": 4}, "added_cations_1e14_per_cm2": {"Ac": 1.81, "Ce": 1.81}, "method": "Learned potentials made this structure. NEP89 quenched the two films, and PET-MAD relaxed them, and then, with every mass set to 25 u, melted the middle of the stack at 5000 K, held it at 3200 K for 4.5 ps, cooled it to 1400 K in 9 ps and then to 100 K, and relaxed it. r²SCAN in our DFT code at 500 eV (PAW, Γ point, dipole correction) then relaxed it for up to 12 steps, towards 0.12 eV/Å. Atoms tagged 0 stayed where the potentials put them, and those tagged 2 moved as one body. The undoped stacks' and crystalline oxides' values were calculated beforehand in our DFT code, with the same PAW files. A threshold shift is the vacuum step of a blank, which is the same stack with a layer of HfO₂, less this stack's. The blank's layer has as many cations as this one. What HSE06 adds to the blank is taken from a blank with eight. No cell was tested for whether bonds still join the silica to the hafnia.", "check_against_measurements": {"summary": "At these doses this method failed its check, on La, Al and Y. With 4 cations their shifts from the blank were 0.165 V off (root mean square), where predicting no shift gives 0.166, and with 12 they were 0.37 V off, against 0.29. From the stack with no layer, which wasn't the check's zero, they were 0.05 and 0.20 V off. At both doses the three came out in the measured order, and differences between them were 0.04 and 0.31 V off, against 0.26 and 0.47 for predicting none. The measured values were interpolated or scaled from other doses. The other elements, and the gap, thickness and energy, are unchecked.", "properties": {}}, "limits": "There is no silicon channel, gate metal or fixed charge, and the layer was put at the interface by hand. The potentials have no explicit long-range electrostatics. PET-MAD's energies favour large dipoles more than r²SCAN's do, so it probably exaggerates differences between layers. The slab's free faces can set its gap. The melt's height is fixed by an assumed volume for each oxide, which the added thickness mostly repeats.", "zero_of_the_shifts": "The blank only adds HfO₂ to HfO₂, which should shift nothing, yet its vacuum step lies 0.21 ± 0.05 V from that of the stack with no layer, for an unknown cause. So the zero of these shifts is unsure by about that much, and those from the blank were mostly more negative than the measured ones.", "cells": 124, "threshold_shift_V": {"mean": -0.385, "standard_error": 0.079}, "added_thickness_angstrom": {"mean": 1.64, "standard_error": 0.024}, "slab_gap_r2SCAN_plus_HSE06_opening_eV": {"mean": 2.979, "standard_error": 0.046}, "energy_per_cation_from_crystalline_oxide_eV": {"mean": -0.148, "standard_error": 0.067}, "single_cells_shifts_V": [-0.05, -0.12, 0.22, -0.49, -0.1, -0.7, -0.46, -0.27, -0.76, 0.94, -0.13, -0.66, -0.14, -0.69, -0.42, -0.91, -1.32, 0.81, -0.1, -0.33, 0.35, -3.21, 0.84, -0.58, -1.19, -0.45, -1.94, -0.98, -1.4, -0.67, -0.22, -1.03, -0.19, 0.18, -0.11, -0.0, 1.13, -0.14, -0.81, -0.19, -0.52, -0.57, 2.61, -0.34, -0.89, -1.67, 0.39, -2.2, -2.34, 0.17, -0.56, 0.59, -0.58, -1.6, 0.43, -0.65, -0.26, -0.56, -1.12, 0.53, -0.76, -0.26, -1.33, 0.59, 0.52, -0.06, -1.25, -0.19, 1.39, -0.27, -0.59, -0.74, -0.9, -0.3, -3.18, -0.76, 0.19, 0.73, -0.63, -0.9, 0.4, -0.34, -1.12, -0.12, -0.72, -0.4, -0.86, 0.68, -1.02, -0.1, -1.02, 0.16, 0.41, -0.43, -0.53, -0.54, 0.44, -1.29, -0.39, -0.09, -1.09, 0.31, -0.07, -0.15, -0.09, -0.14, -0.14, 0.56, -2.13, -0.17, -0.36, -0.29, -2.53, 0.18, 0.79, -0.42, -1.03, -0.35, -1.29, 1.88, -1.37, -1.33, 1.48, 1.01], "report": "Means over 124 cells, each ± its standard error. Learned potentials melted, quenched and relaxed them, and r²SCAN relaxed their middles further.\nLeft out: 4 because the gap was under 0.2 eV.\nThreshold shift from the blank: −0.39 ± 0.08 V. Single cells scatter by 0.88 V, with quartiles of −0.82, −0.35 and −0.04 V.\nThat is a dipole of −0.28 ± 0.06 D for each added cation, counted positive where the hafnia's side is positive.\nFrom the stack with no layer, the shift would be −0.18 ± 0.08 V. At this dose that zero came nearer the measurements, on the three elements that were compared.\nFormal ionic charges on the same atoms, with no electronic screening, would give −0.84 ± 0.35 V from the blank.\nIn 4 of the cells, HSE06 at fixed atoms moves the shift by −0.02 ± 0.01 V. That isn't included.\nNo measured shift was compared for Ac.\nNo measured shift was compared for Ce.\nAc: effective coordination number 5.6, with Ac–O bonds of 2.54 Å. Of its oxygens, 45% also bind Si and 66% Hf. Its depths have a standard deviation of 1.5 Å.\nCe: effective coordination number 4.5, with Ce–O bonds of 2.20 Å. Of its oxygens, 47% also bind Si and 59% Hf. Its depths have a standard deviation of 1.8 Å.\nAgainst the stack with no layer, Si–O–Si bridges change by −1.7 ± 0.2 a cell, and oxygens on just one Si by +3.6 ± 0.4. Against the blank, whose HfO₂ itself opens about two bridges, they change by −0.2 ± 0.2 and +0.4 ± 0.4.\nThickness added to the stack with no layer: +1.64 ± 0.02 Å. The melt was held 1.60 Å taller, by an assumed 44.0 Å³ for each added cation with its oxygen, so this thickness mostly repeats an input.\nGap of the whole slab: 2.98 ± 0.05 eV, against 5.13 in the blank. It is r²SCAN's mean of 1.33 eV, plus the 1.65 eV that HSE06 adds in 4 of the cells.\nIn r²SCAN the highest filled state lies 94% on O, with 31% in the two unmelted outer layers. In r²SCAN the lowest empty state lies 96% on Ce, with 0% in the two unmelted outer layers. A state's shares are as our DFT code divides it among the atoms, and another division would give other shares.\nEnergy to take in a cation from Ac₂O₃ (space group 164, relaxed in r²SCAN in VASP) and CeO₂ (space group 225, relaxed in r²SCAN in VASP): −0.15 ± 0.07 eV. It includes what the fast quench leaves in the glass.\nThe blank's layer has as many cations as this one. What HSE06 adds to the blank is taken from a blank with eight. No cell was tested for whether bonds still join the silica to the hafnia.\nr²SCAN's root mean square force on the melted atoms was 0.28 eV/Å before it relaxed them. The largest force left in a cell has a median of 0.10 eV/Å, and is at most 2.98.", "run_times": ["melt and quench of 2 cells with the learned potential PET-MAD, 64 runs (155 atoms): 1,849 to 4,348 s each on 4 vCPUs (AMD EPYC, Intel Xeon).", "r²SCAN relaxation in our DFT code, 128 runs (155 atoms): 403 to 8,822 s each on 16 vCPUs (AMD EPYC, Intel Xeon).", "HSE06 single point in our DFT code, 4 runs (155 atoms): 722 to 1,228 s each on 16 vCPUs (AMD EPYC, Intel Xeon)."]}